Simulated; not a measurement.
{"formula": "SrPd3Zn9", "space_group": "C2/m", "property": "Bader charges", "method": {"name": "r²SCAN, with Bader's analysis of the density", "program": "our DFT code", "known_error": "In our tests on over 100 crystals, our DFT code's and VASP's mean charges of an element differed by 0.01 e in the median, and by about 0.3 e at most, in perchlorates, where our DFT code's match a calculation with all the electrons."}, "notes": ["Sites are numbered by element in the order of the structure's list, and are given only where an element's atoms differ by 0.05 e or more.", "A Bader charge is not an oxidation state: in a salt it's usually smaller, and in an alloy it also counts how the atoms share the space.", "Our own script averages the atoms' charges, and gives any maximum of the density on a bond between two like atoms of a non-metal or metalloid to those atoms.", "Electrons between the atoms, as in an electride, count as an atom's unless the density has a maximum there."], "values": {"mean_charges_e": {"Sr": 1.37, "Pd": -0.72, "Zn": 0.09}, "charges_of_unlike_sites_e": {"Pd1": -0.81, "Pd2": -0.68, "Zn1": -0.03, "Zn2": 0.08, "Zn3": 0.12}, "mean_basin_volumes_Å3": {"Sr": 17.6, "Pd": 18.8, "Zn": 15.1}}, "structure": {"cell": {"a": 5.298, "b": 12.513, "c": 6.788, "beta": 111.04}, "sites": [["Sr", "2a", 0, 0, 0], ["Pd", "2c", 0, 0, 0.5], ["Pd", "4e", 0.25, 0.25, 0], ["Zn", "2d", 0, 0.5, 0.5], ["Zn", "8j", 0.1078, 0.386, 0.2283], ["Zn", "8j", 0.1518, 0.1797, 0.3479]], "relaxed_in": "r²SCAN", "starting_structure": "a calculated one from the Alexandria database"}, "ground_state": {"method": "r²SCAN", "program": "our DFT code", "energy_above_hull_meV_per_atom": 56, "magnetic_order": "none"}, "run_times": {"this_property": ["Our DFT code, r²SCAN single point with Bader charges (13 atoms, 450 k-points): 25 s on 16 vCPUs (AMD EPYC)."]}}